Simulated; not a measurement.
{"subject": "Diffusion of one Cl adatom on bare NiSi(010), in the setting Pnma, whose b is the shortest axis", "series": ["Adatoms on bare NiSi(010), in the setting Pnma, whose b is the shortest axis, in which the adatom changes", "Cl adatoms on bare faces of compounds and semiconductors, in which the substrate changes"], "substrate": "The cell has Ni₄₀Si₄₀ and one adatom, in 10.18 × 11.09 Å at 90°, and is 22.1 Å high. The slab was cut from the bulk crystal, with 5 atomic layers. The lowest 2 are held at the bulk's places. Its lattice constants are r²SCAN+rVV10's. This five-layer slab takes a (1×2) distortion of up to 0.5 Å, which is calculated and not a measured one, and an adsorbate can change it. So a structure in which the slab's atoms have moved far can count some of that gain as binding. The clean slab was relaxed in each semilocal method, also from one random shake, which found nothing lower by over 0.02 eV.", "method": {"r²SCAN+rVV10": "Plane-wave PAW in the DFT code, with a cutoff of 510 eV (the middle of a smooth one), 3 × 3 k-points centred on Γ, Gaussian smearing of 0.15 eV extrapolated to zero, and a dipole correction. Sites and saddles were run without spin, unless a test of each found a lower magnetic state. Each site and saddle is converged to 0.03 eV/Å on DFT's own forces, and each saddle's DFT curvature along its path is negative or nearly zero, unless a doubt says otherwise. Forces had an SCF tolerance of 1e-6 eV an atom, which is looser than the default. Each energy had the default, and the program's search for lower electronic states.", "rev-vdW-DF2": "Converged in the same way in the same cell, with a cutoff of 420 eV. Its points began at r²SCAN+rVV10's, and it had no search of its own for other sites or paths.", "RPBE": "Converged in the same way in the same cell, with a cutoff of 420 eV. r²SCAN+rVV10's points didn't give its barriers, so it had a search of its own, from those paths.", "search": "The learned potential PET-OMat-S v1.0.0 and then PET-MAD-S v1.6.0, corrected to this case's 82 r²SCAN+rVV10 points, proposed the structures. From 25 unlike places it found 6 sites and traced 21 paths between sites. Exchange with the surface's atoms isn't covered. Every energy here is DFT's, but which sites a saddle joins, and the stability of each point in other directions, rest on that corrected potential.", "left_out": "The energies have no zero-point or thermal part, and no spin–orbit coupling. The cell is neutral, and the surface has no defects but those named."}, "known_errors": ["Against 87 measured barriers on flat faces, mostly of metals, r²SCAN+rVV10's median error is 26% (0.08 eV), more often too high than too low, which misses our mark of 20%. Between cases that share an adatom or a substrate and differ by over 0.1 eV, it has the right order in 169 of 186 pairs, with a mean error of 47% of the mean difference. The measurements have errors too, and those of different laboratories sometimes differ severalfold. Only 9 of them aren't on metals (Ge(001), Si(001), TiO2(110), graphene), and there the median error is 31% (0.09 eV), or 26% in PBEsol.", "Against 26 measured adsorption energies of metal atoms, nearly all on metals, r²SCAN+rVV10's median error is 26% (0.53 eV; always guessing the measured median gives 15%), and it binds too strongly in 21. That misses our mark of 10%.", "A harder search from other starts, begun on another potential, was made for 19 random cases of this sort (4 slower ones, on the less symmetric faces above all, had not ended, and may do worse). It changed 1 of 18 barriers by over 0.03 eV (+0.12 eV), and 3 more had a value in only one of the searches. Rearranged structures are only met by chance, and it met one over 0.1 eV below the usual search's lowest in 4 of those cases. In one its lowest site was 0.1 eV (3%) lower.", "Thicker or wider slabs of this sort weren't tried with an adatom."], "meanings": "An adsorption energy is from the clean slab and the free atom, and is negative where the atom binds. A barrier for hopping is the highest saddle on the lowest route that was found from the adatom's lowest site to a copy of it, less that site's energy. A structure counts as rearranged, and not as a site, if an atom of the slab has left its place, or if the adatom lies over 2 Å below where it would touch the slab from above (by covalent radii).", "doubts": ["Some of these results are doubtful; see the notes after them."], "energies_eV": {"barrier for hopping, in the easiest direction": {"r²SCAN+rVV10": 0.475, "rev-vdW-DF2": 0.364, "RPBE": 0.454}, "barrier for hopping, in any other direction": {"r²SCAN+rVV10": 0.937, "rev-vdW-DF2": 0.828, "RPBE": 0.956}, "adsorption energy": {"r²SCAN+rVV10": -3.874, "rev-vdW-DF2": -3.712, "RPBE": -3.34}}, "agreement_between_methods": ["The barrier for hopping spans 0.111 eV among these 3 methods, or 26% of their mean size.", "The adsorption energy spans 0.534 eV among these 3 methods, or 15% of their mean size.", "They agree on the sign of each energy that more than one of them gives."], "rates_per_second": {"about": "At 25, 100, 250 and 400 °C, for crossing one copy of that saddle from the site that its barrier counts from, by transition-state theory with no tunnelling or recrossing. Every method takes r²SCAN+rVV10's prefactors, which treat the adatom alone, on a held slab, as a quantum harmonic oscillator. The prefactors haven't been checked against measurements, and an error of 0.1 eV in a barrier changes a rate 49-fold at 25 °C and 5.6-fold at 400 °C.", "hopping, in the easiest direction": {"prefactor": "3.4e12, 3.4e12, 3.3e12, 3.3e12 (from vibrations of 2.2, 2.5 and 9.8 THz at the site, and 2.5 and 6.5 THz across the saddle)", "r²SCAN+rVV10": "3.2e4, 1.3e6, 8.8e7, 9.1e8", "rev-vdW-DF2": "2.4e6, 4.1e7, 1.0e9, 6.2e9", "RPBE": "7.3e4, 2.5e6, 1.4e8, 1.3e9", "fastest_over_slowest": "75, 32, 12, 6.8"}, "hopping, in any other direction": {"prefactor": "2.2e12, 2.2e12, 2.1e12, 2.1e12 (from vibrations of 2.2, 2.5 and 9.8 THz at the site, and 3.7 and 6.9 THz across the saddle)", "r²SCAN+rVV10": "3.2e-4, 4.8e-1, 2.0e3, 2.0e5", "rev-vdW-DF2": "2.2e-2, 1.4e1, 2.2e4, 1.3e6", "RPBE": "1.5e-4, 2.6e-1, 1.3e3, 1.5e5", "fastest_over_slowest": "1.5e2, 54, 17, 9.1"}}, "routes_in_r²SCAN+rVV10": {"barrier for hopping, in the easiest direction": "On the corrected potential the route has 2 moves, of 2.9 and 2.9 Å, and advances by (5.1, 0.0) Å.", "barrier for hopping, in any other direction": "On the corrected potential the route has 7 moves, of 2.1, 2.6, 1.0, 2.4, 2.5, 1.0 and 2.4 Å, and advances by (5.1, -11.1) Å."}, "sites_and_saddles_in_r²SCAN+rVV10": {"lowest site": {"nearest_neighbours_A": "1 Si at 2.09", "height_over_the_clean_slab's_outermost_atom_A": 2.05, "most_displaced_atom_of_the_slab": "Si, by 0.88 Å", "adatom's_Bader_charge_e": -0.78, "adatom's_Hirshfeld_moment_muB": 0.0, "change_in_the_work_function_eV": 0.13, "atoms_around_the_adatom_A": "Cl 0.00 0.00 0.00; Si -0.38 0.67 -1.94; Si 2.17 -2.05 -2.09; Ni -2.07 2.16 -2.09; Ni 0.59 -0.95 -3.49; Ni 0.49 2.91 -2.19; Ni -1.94 -0.37 -3.40; Si 1.49 1.25 -3.48; Ni 0.47 -3.48 -2.07; Si -2.91 -2.03 -2.05"}, "saddle of the hop in the easiest direction": {"energy_over_the_lowest_site_eV": 0.475, "nearest_neighbours_A": "1 Si at 2.30, 1 Si at 2.57", "height_over_the_clean_slab's_outermost_atom_A": 1.75, "most_displaced_atom_of_the_slab": "Si, by 0.81 Å", "adatom's_Bader_charge_e": -0.69, "adatom's_Hirshfeld_moment_muB": 0.0, "change_in_the_work_function_eV": 0.07, "adatom's_rough_share_of_the_motion_along_the_path": 0.87, "atoms_around_the_adatom_A": "Cl 0.00 0.00 0.00; Si 0.94 1.16 -1.75; Si -1.39 -1.26 -1.75; Ni -0.67 2.73 -1.81; Ni -0.52 0.28 -3.33; Ni 1.93 -2.68 -1.82; Ni 2.03 -0.33 -3.20; Si 0.41 -1.93 -3.28; Ni -0.60 -3.45 -1.87"}, "saddle of the hop in another direction": {"energy_over_the_lowest_site_eV": 0.937, "nearest_neighbours_A": "1 Ni at 2.32, 1 Ni at 2.35", "height_over_the_clean_slab's_outermost_atom_A": 2.03, "most_displaced_atom_of_the_slab": "Si, by 0.30 Å", "adatom's_Bader_charge_e": -0.55, "adatom's_Hirshfeld_moment_muB": 0.0, "change_in_the_work_function_eV": 0.19, "adatom's_rough_share_of_the_motion_along_the_path": 0.82, "atoms_around_the_adatom_A": "Cl 0.00 0.00 0.00; Ni -1.41 0.16 -1.83; Ni 1.13 -0.50 -2.00; Si 0.17 1.72 -2.32; Si -2.26 -2.04 -2.07; Si 0.47 -3.04 -2.06; Si -0.47 -0.64 -3.70; Si 2.97 -1.90 -2.06"}, "other site 1": {"energy_over_the_lowest_site_eV": 0.84, "nearest_neighbours_A": "1 Ni at 2.23, 1 Ni at 2.39", "height_over_the_clean_slab's_outermost_atom_A": 1.97, "most_displaced_atom_of_the_slab": "Ni, by 1.27 Å, with its neighbours 1 Cl at 2.23, 1 Si at 2.24, 1 Si at 2.32, 1 Si at 2.36, 1 Si at 2.43, 1 Ni at 2.53, 1 Ni at 2.59 Å", "adatom's_Bader_charge_e": -0.56, "adatom's_Hirshfeld_moment_muB": 0.0, "change_in_the_work_function_eV": 0.22, "atoms_around_the_adatom_A": "Cl 0.00 0.00 0.00; Ni -1.32 -0.73 -1.65; Ni 1.19 -0.64 -1.97; Si 0.63 2.45 -1.93; Si -2.35 1.38 -1.90; Si 0.11 -2.63 -2.12; Si -0.39 -0.21 -3.62; Si 2.95 0.97 -1.98; Ni 1.31 1.29 -3.76"}, "other site 2": {"energy_over_the_lowest_site_eV": 0.838, "nearest_neighbours_A": "1 Ni at 2.23, 1 Ni at 2.39", "height_over_the_clean_slab's_outermost_atom_A": 1.97, "most_displaced_atom_of_the_slab": "Ni, by 0.56 Å", "adatom's_Bader_charge_e": -0.56, "adatom's_Hirshfeld_moment_muB": 0.0, "change_in_the_work_function_eV": 0.22, "atoms_around_the_adatom_A": "Cl 0.00 0.00 0.00; Ni -1.32 -0.72 -1.65; Ni 1.19 -0.63 -1.97; Si 0.63 2.45 -1.93; Si -2.34 1.39 -1.90; Si 0.11 -2.63 -2.13; Si -0.39 -0.21 -3.62; Si 2.95 0.98 -1.99; Ni 1.31 1.29 -3.77"}}, "in_the_other_searches": {"RPBE": {"lowest site": {"nearest_neighbours_A": "1 Si at 2.12", "size_of_the_adatom's_moment_muB": 0.0}, "saddle of the easiest hop": {"nearest_neighbours_A": "1 Si at 2.38, 1 Si at 2.60", "size_of_the_adatom's_moment_muB": 0.0}}}, "clean_surface": {"work_function_eV": {"r²SCAN+rVV10": 4.83, "rev-vdW-DF2": 4.97, "RPBE": 4.65}, "top_layer's_d_band_centre_from_the_Fermi_level_eV": {"r²SCAN+rVV10": {"Ni": -1.93}}}, "free_atom": {"moment_muB": {"r²SCAN+rVV10": 1.0, "rev-vdW-DF2": 1.0, "RPBE": 1.0}}, "notes_on_the_results": {"doubts": ["At the lowest site an atom far from the adatom has moved by 0.9 Å, so its energy probably depends on the cell's size.", "At the saddle of the hop in the easiest direction an atom far from the adatom has moved by 0.7 Å, so its energy probably depends on the cell's size.", "At the other site 1 an atom far from the adatom has moved by 0.7 Å, so its energy probably depends on the cell's size."]}, "run_times": ["r²SCAN+rVV10 relaxation of a clean slab (80 atoms): 416 s on 16 vCPUs (AMD EPYC).", "search for sites and paths on the learned potential PET-OMat-S v1.0.0 (81 atoms): 661 s on 8 vCPUs (AMD EPYC).", "r²SCAN+rVV10 single points that steer the search in the DFT code, 13 runs (81 atoms): 102 to 286 s each on 16 vCPUs (AMD EPYC, Intel Xeon, Intel Xeon 6975P-C).", "search for sites and paths on the learned potential PET-MAD-S v1.6.0, corrected to the DFT points so far, 9 runs (81 atoms): 349 to 1,450 s each on 8 vCPUs (AMD EPYC).", "r²SCAN+rVV10 points that settle a minimum, and its search for lower states, in the DFT code, 4 runs (81 atoms): 482 to 770 s each on 16 vCPUs (AMD EPYC, AMD EPYC 9755, Intel Xeon, Intel Xeon 6975P-C).", "r²SCAN+rVV10 points that settle a saddle, and its search for lower states, in the DFT code, 9 runs (81 atoms): 393 to 963 s each on 16 vCPUs (AMD EPYC, AMD EPYC 9755, Intel Xeon, Intel Xeon 6975P-C).", "search for sites and paths on the learned potential PET-MAD-S v1.6.0, corrected to the DFT points so far, 4 runs (81 atoms): 509 to 727 s each on 16 vCPUs (AMD EPYC).", "r²SCAN+rVV10 single point of a clean slab, with the search for lower states, in the DFT code (80 atoms): 361 s on 16 vCPUs (AMD EPYC).", "r²SCAN+rVV10 states of a free atom in the DFT code (1 atoms): 708 s on 8 vCPUs (Intel Xeon).", "r²SCAN+rVV10 single points for the adatom's vibrations in the DFT code, 3 runs (81 atoms): 202 to 497 s each on 16 vCPUs (AMD EPYC, Intel Xeon).", "rev-vdW-DF2 relaxation of a clean slab, 2 runs (80 atoms): 69 to 359 s each on 16 vCPUs (AMD EPYC).", "rev-vdW-DF2 single point of a clean slab, with the search for lower states, in the DFT code (80 atoms): 268 s on 16 vCPUs (AMD EPYC).", "rev-vdW-DF2 states of a free atom in the DFT code (1 atoms): 169 s on 8 vCPUs (AMD EPYC 9755).", "rev-vdW-DF2 points that settle a saddle, and its search for lower states, in the DFT code, 4 runs (81 atoms): 167 to 354 s each on 16 vCPUs (AMD EPYC, Intel Xeon).", "rev-vdW-DF2 points that settle a minimum, and its search for lower states, in the DFT code, 2 runs (81 atoms): 219 to 434 s each on 16 vCPUs (AMD EPYC, Intel Xeon).", "RPBE relaxation of a clean slab, 2 runs (80 atoms): 72 to 284 s each on 16 vCPUs (AMD EPYC).", "RPBE single point of a clean slab, with the search for lower states, in the DFT code (80 atoms): 242 s on 16 vCPUs (AMD EPYC).", "RPBE states of a free atom in the DFT code (1 atoms): 31 s on 8 vCPUs (AMD EPYC).", "RPBE points that settle a saddle, and its search for lower states, in the DFT code, 8 runs (81 atoms): 215 to 568 s each on 16 vCPUs (AMD EPYC, Intel Xeon).", "RPBE points that settle a minimum, and its search for lower states, in the DFT code, 3 runs (81 atoms): 209 to 934 s each on 16 vCPUs (AMD EPYC, Intel Xeon).", "RPBE single points that steer the search in the DFT code, 6 runs (81 atoms): 28 to 211 s each on 16 vCPUs (AMD EPYC)."]}